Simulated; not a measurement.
{"formula": "CaLu2S4", "space_group": "Pnma", "property": "large polarons", "method": {"name": "r²SCAN, by Fröhlich's model and Feynman's solution of it, from the band masses, the Born charges and the vibrations at Γ", "program": "dft", "known_error": "In our tests on six simple semiconductors and halides, the electrons' coupling lay within 20% of the value that follows from measurements in five (listed by Devreese, arXiv:cond-mat/0004497) and was half of it in CuCl (whose measured phonon we took from memory), and holes, edges of d or f bands and compounds of Pb, Bi or Po weren't tested."}, "notes": ["Masses are in electron masses, at the polar phonons' energy from each band edge, and α is the Fröhlich coupling. The model leaves out short-range forces, which can trap a carrier whatever its α.", "The remaining notes are on the crystal's structure and ground state.", "The gap in r²SCAN is typically 20 to 30% too narrow, by our tests."], "caution": "The crystal's structure or ground state is in some doubt; see the notes after the results.", "values": {"electron_frohlich_coupling": 1.43, "electron_polaron_binding_meV": 56, "electron_polaron_mass_m_e": 0.6, "hole_frohlich_coupling": 1.93, "hole_polaron_binding_meV": 78, "hole_polaron_mass_m_e": 1.3, "mean_longitudinal_polar_phonon_meV": 39}, "structure": {"cell": {"a": 12.756, "b": 3.824, "c": 12.949}, "sites": [["Ca", "4c", 0.1309, 0.25, 0.0841], ["Lu", "4c", 0.3522, 0.25, 0.2983], ["Lu", "4c", 0.3934, 0.25, 0.9179], ["S", "4c", 0.0317, 0.25, 0.8815], ["S", "4c", 0.2414, 0.25, 0.4739], ["S", "4c", 0.2833, 0.25, 0.7393], ["S", "4c", 0.4661, 0.25, 0.1186]], "relaxed_in": "r²SCAN", "starting_structure": "a measured one from the Crystallography Open Database"}, "ground_state": {"method": "r²SCAN", "program": "dft", "energy_above_hull_meV_per_atom": 0, "magnetic_order": "none"}, "notes_on_the_results": {"notes": ["ε∞ is 5.69 and ε₀ is 14.6, and 1/ε∞ − 1/ε₀, as a mean over directions, is 0.107. The longitudinal polar modes that screen most lie between 36 and 42 meV.", "Electrons, at Γ: the conductivity mass is 0.45, and α uses ⟨√m⟩² = 0.50. Summed over the polar modes, α is 1.43, and with a mean phonon of 39 meV the length √(ħ/2mω) is 14.1 Å. The polaron is bound by 56.3 meV, and its mass is 0.60. With the band's anisotropy, the coupling is taken to add to the polaron's mass as α = 1.60 would in a round band. By direction and band, the masses run from about 0.25 to 1.1 or more, so one mass stands for them only roughly.", "Holes, at Γ: the conductivity mass is 0.72, and α uses ⟨√m⟩² = 0.95. Summed over the polar modes, α is 1.93, and with a mean phonon of 39 meV the length √(ħ/2mω) is 10.1 Å. The polaron is bound by 77.7 meV, and its mass is 1.3. With the band's anisotropy, the coupling is taken to add to the polaron's mass as α = 2.87 would in a round band. By direction and band, the masses run from about 0.27 to 3.2 or more, so one mass stands for them only roughly.", "The remaining notes are on the crystal's structure and ground state.", "Learned potentials relaxed some other structures of this formula and put them higher, and DFT didn't calculate them, so one may still be lower."]}, "run_times": {"this_property": ["r²SCAN DFPT Γ-point phonons, permittivity and Born charges with their ground state (28 atoms, 32 k-points, further k-points of its own for the field's response): 2.0 min on 16 vCPUs (AMD EPYC).", "r²SCAN single point with band energies (28 atoms, 20 k-points, bands at 56 k-points): 72 s on 16 vCPUs (Intel Xeon).", "Together these used 51 vCPU-minutes."]}}